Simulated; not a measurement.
{"material": "amorphous Ta₀.₉Si₀.₁O₂.₄₅ on 4H-SiC", "family": "amorphous insulators on GaN and silicon carbide", "design": {"channel": "4H-SiC", "host": "Ta", "guest": "Si", "share": 0.1, "nitrogen": 0}, "what": "one periodic stack of amorphous Ta₀.₉Si₀.₁O₂.₄₅ and 4H-SiC(0001), with two interfaces", "formula": "Ta24C120H24O78Si123", "method": "Quenched from the melt with the learned potential PET-MAD, and partly relaxed in r²SCAN with the channel's inner planes held. The barriers use this stack's line-up, HSE06 edges for the channel, and dielectric-dependent PBE0 edges for the vibrating glass. The channel is two mirrored halves, whose backs are capped with hydrogen and face each other across a gap.", "check_against_measurements": {"summary": "Barriers for holes were compared with 18 photoemission values from three groups, mostly of simple oxides on GaN. A change of insulator within one group's values was 0.63 eV off, against 1.03 eV for predicting no change, but among the metal oxides alone it was hardly better than predicting no change. Barriers for electrons failed the same check (1.6 eV off, no better than no change), and oxynitrides, the interface's own dipole and the other properties are unchecked.", "properties": {"barrier for holes": {"bar": "missed, with an error in a change of 0.63 eV, where 0.5 was allowed and predicting no change gives 1.03", "least_change_taken_as_resolved": "0.65 eV"}}, "failed": {"barrier for electrons": "an error in a change of 1.63 eV, against a bar of 0.50 and 1.60 for predicting no change"}}, "known_limit": "Against 12 measured cases on GaN and SiC, ten of this method's conduction edges were within about 0.8 eV, as often high as low. MgO's was about 3 eV too low, and that of an oxide of Al and Ti 1.5 eV too high. So a change in the barrier for electrons between insulators was no better than predicting none.", "caveats": ["By our own rule, a cell is partly crystallised if its cations' strongest Bragg peak is over half a perfect crystal's. Glassy ones have 0.15 to 0.4 of it, and some lie between.", "The hybrid's gaps of these glasses can miss those of real films by about 2 eV either way. Silica's is 9.9 eV against a measured 8.9 (Afanas'ev and Stesmans, 2000), and MgO's barriers on GaN are 2.3 eV for holes and 0.1 for electrons, against a measured 1.2 and 2.8 (Supardan and colleagues, 2019)."], "quench_ps": 13.8, "partly_crystallised": false, "strongest_bragg_peak_of_the_cations": 0.281, "barriers_ev": {"electrons": -0.124, "holes": 2.777}, "r2scan_gap_at_one_k_point_ev": 1.67, "largest_force_left_ev_angstrom": 0.705, "structure_from_learned_potential": {"lattice_angstrom": [[9.228, 5.328, 0.0], [-9.228, 5.328, 0.0], [0.0, 0.0, 46.036]], "sites_fractional": [["Si", 0.0013, 0.5026, 0.5951], ["Si", 0.1649, 0.8367, 0.5946], ["Si", 0.0018, 0.0032, 0.5939], ["Si", 0.1702, 0.339, 0.5961], ["Si", 0.3312, 0.6675, 0.5948], ["Si", 0.3356, 0.1743, 0.5961], ["Si", 0.4997, 0.5025, 0.5948], ["Si", 0.6684, 0.8393, 0.5957], ["Si", 0.4997, 0.0039, 0.5933], ["Si", 0.6711, 0.3366, 0.595], ["Si", 0.8376, 0.6735, 0.5956], ["Si", 0.833, 0.1689, 0.5947], ["C", 0.1661, 0.67, 0.5815], ["C", 0.3326, 0.0044, 0.5822], ["C", 0.1683, 0.1716, 0.5819], ["C", 0.3341, 0.5031, 0.5808], ["C", 0.4997, 0.8352, 0.5817], ["C", 0.5035, 0.3367, 0.5817], ["C", 0.6685, 0.6713, 0.5829], ["C", 0.8344, 0.0032, 0.5815], ["C", 0.6674, 0.1689, 0.5806], ["C", 0.8359, 0.5054, 0.5819], ["C", 0.0006, 0.8366, 0.58], ["C", 0.0013, 0.3355, 0.5819], ["Si", 0.1662, 0.667, 0.5406], ["Si", 0.3329, 0.001, 0.5407], ["Si", 0.1671, 0.1678, 0.5408], ["Si", 0.3331, 0.5002, 0.5405], ["Si", 0.5, 0.8332, 0.5406], ["Si", 0.5005, 0.3336, 0.5408], ["Si", 0.6671, 0.6676, 0.5411], ["Si", 0.8334, 0.0004, 0.5405], ["Si", 0.6668, 0.1672, 0.5402], ["Si", 0.8339, 0.5012, 0.5408], ["Si", 0.9999, 0.8335, 0.54], ["Si", 0.0004, 0.3336, 0.5408], ["C", 0.1667, 0.5, 0.527], ["C", 0.3333, 0.8333, 0.527], ["C", 0.1667, 1.0, 0.527], ["C", 0.3333, 0.3333, 0.527], ["C", 0.5, 0.6667, 0.527], ["C", 0.5, 0.1667, 0.527], ["C", 0.6667, 0.5, 0.527], ["C", 0.8333, 0.8333, 0.527], ["C", 0.6667, 1.0, 0.527], ["C", 0.8333, 0.3333, 0.527], ["C", 0.0, 0.6667, 0.527], ["C", 0.0, 0.1667, 0.527], ["Si", 0.1667, 0.5, 0.4859], ["Si", 0.3333, 0.8333, 0.4859], ["Si", 0.1667, 1.0, 0.4859], ["Si", 0.3333, 0.3333, 0.4859], ["Si", 0.5, 0.6667, 0.4859], ["Si", 0.5, 0.1667, 0.4859], ["Si", 0.6667, 0.5, 0.4859], ["Si", 0.8333, 0.8333, 0.4859], ["Si", 0.6667, 1.0, 0.4859], ["Si", 0.8333, 0.3333, 0.4859], ["Si", 0.0, 0.6667, 0.4859], ["Si", 0.0, 0.1667, 0.4859], ["C", 0.1667, 0.6667, 0.4722], ["C", 0.3333, 0.0, 0.4722], ["C", 0.1667, 0.1667, 0.4722], ["C", 0.3333, 0.5, 0.4722], ["C", 0.5, 0.8333, 0.4722], ["C", 0.5, 0.3333, 0.4722], ["C", 0.6667, 0.6667, 0.4722], ["C", 0.8333, 0.0, 0.4722], ["C", 0.6667, 0.1667, 0.4722], ["C", 0.8333, 0.5, 0.4722], ["C", 0.0, 0.8333, 0.4722], ["C", 0.0, 0.3333, 0.4722], ["Si", 0.1667, 0.6667, 0.4312], ["Si", 0.3333, 0.0, 0.4312], ["Si", 0.1667, 0.1667, 0.4312], ["Si", 0.3333, 0.5, 0.4312], ["Si", 0.5, 0.8333, 0.4312], ["Si", 0.5, 0.3333, 0.4312], ["Si", 0.6667, 0.6667, 0.4312], ["Si", 0.8333, 0.0, 0.4312], ["Si", 0.6667, 0.1667, 0.4312], ["Si", 0.8333, 0.5, 0.4312], ["Si", 0.0, 0.8333, 0.4312], ["Si", 0.0, 0.3333, 0.4312], ["C", 1.0, 0.5, 0.4176], ["C", 0.1667, 0.8333, 0.4176], ["C", 0.0, 0.0, 0.4176], ["C", 0.1667, 0.3333, 0.4176], ["C", 0.3333, 0.6667, 0.4176], ["C", 0.3333, 0.1667, 0.4176], ["C", 0.5, 0.5, 0.4176], ["C", 0.6667, 0.8333, 0.4176], ["C", 0.5, 1.0, 0.4176], ["C", 0.6667, 0.3333, 0.4176], ["C", 0.8333, 0.6667, 0.4176], ["C", 0.8333, 0.1667, 0.4176], ["Si", 1.0, 0.5, 0.3765], ["Si", 0.1667, 0.8333, 0.3765], ["Si", 0.0, 0.0, 0.3765], ["Si", 0.1667, 0.3333, 0.3765], ["Si", 0.3333, 0.6667, 0.3765], ["Si", 0.3333, 0.1667, 0.3765], ["Si", 0.5, 0.5, 0.3765], ["Si", 0.6667, 0.8333, 0.3765], ["Si", 0.5, 1.0, 0.3765], ["Si", 0.6667, 0.3333, 0.3765], ["Si", 0.8333, 0.6667, 0.3765], ["Si", 0.8333, 0.1667, 0.3765], ["C", 0.1667, 0.6667, 0.3628], ["C", 0.3333, 0.0, 0.3628], ["C", 0.1667, 0.1667, 0.3628], ["C", 0.3333, 0.5, 0.3628], ["C", 0.5, 0.8333, 0.3628], ["C", 0.5, 0.3333, 0.3628], ["C", 0.6667, 0.6667, 0.3628], ["C", 0.8333, 0.0, 0.3628], ["C", 0.6667, 0.1667, 0.3628], ["C", 0.8333, 0.5, 0.3628], ["C", 0.0, 0.8333, 0.3628], ["C", 0.0, 0.3333, 0.3628], ["H", 0.1667, 0.6667, 0.3396], ["H", 0.3333, 0.0, 0.3396], ["H", 0.1667, 0.1667, 0.3396], ["H", 0.3333, 0.5, 0.3396], ["H", 0.5, 0.8333, 0.3396], ["H", 0.5, 0.3333, 0.3396], ["H", 0.6667, 0.6667, 0.3396], ["H", 0.8333, 0.0, 0.3396], ["H", 0.6667, 0.1667, 0.3396], ["H", 0.8333, 0.5, 0.3396], ["H", 0.0, 0.8333, 0.3396], ["H", 0.0, 0.3333, 0.3396], ["Si", 0.0, 0.5014, 0.0003], ["Si", 0.167, 0.8307, 0.9984], ["Si", 0.9984, 0.0039, 0.9992], ["Si", 0.1681, 0.3364, 0.9996], ["Si", 0.3304, 0.6658, 0.9996], ["Si", 0.3353, 0.1699, 0.9994], ["Si", 0.4965, 0.5005, 0.9998], ["Si", 0.6715, 0.8402, 0.9986], ["Si", 0.5017, 0.0035, 0.9995], ["Si", 0.6615, 0.3356, 0.0011], ["Si", 0.8325, 0.666, 0.9989], ["Si", 0.8301, 0.1734, 0.0011], ["C", 0.1667, 0.6676, 0.0142], ["C", 0.3324, 0.0002, 0.0124], ["C", 0.1666, 0.1674, 0.0127], ["C", 0.333, 0.5026, 0.0142], ["C", 0.5009, 0.8343, 0.0121], ["C", 0.4967, 0.3359, 0.0147], ["C", 0.6669, 0.6695, 0.0122], ["C", 0.8335, 0.0048, 0.0138], ["C", 0.663, 0.1693, 0.0149], ["C", 0.8324, 0.5011, 0.0135], ["C", 1.0, 0.8349, 0.0119], ["C", 0.0008, 0.3354, 0.0137], ["Si", 0.1669, 0.6669, 0.0546], ["Si", 0.3331, 0.9999, 0.054], ["Si", 0.1667, 0.1667, 0.0541], ["Si", 0.3332, 0.5005, 0.0546], ["Si", 0.5003, 0.8333, 0.054], ["Si", 0.4991, 0.3337, 0.0549], ["Si", 0.6667, 0.6672, 0.054], ["Si", 0.8333, 0.0007, 0.0546], ["Si", 0.6657, 0.167, 0.0551], ["Si", 0.8333, 0.5004, 0.0545], ["Si", 0.0002, 0.8335, 0.0538], ["Si", 0.0005, 0.3339, 0.0546], ["C", 0.1667, 0.5, 0.0682], ["C", 0.3333, 0.8333, 0.0682], ["C", 0.1667, 1.0, 0.0682], ["C", 0.3333, 0.3333, 0.0682], ["C", 0.5, 0.6667, 0.0682], ["C", 0.5, 0.1667, 0.0682], ["C", 0.6667, 0.5, 0.0682], ["C", 0.8333, 0.8333, 0.0682], ["C", 0.6667, 1.0, 0.0682], ["C", 0.8333, 0.3333, 0.0682], ["C", 0.0, 0.6667, 0.0682], ["C", 0.0, 0.1667, 0.0682], ["Si", 0.1667, 0.5, 0.1094], ["Si", 0.3333, 0.8333, 0.1094], ["Si", 0.1667, 1.0, 0.1094], ["Si", 0.3333, 0.3333, 0.1094], ["Si", 0.5, 0.6667, 0.1094], ["Si", 0.5, 0.1667, 0.1094], ["Si", 0.6667, 0.5, 0.1094], ["Si", 0.8333, 0.8333, 0.1094], ["Si", 0.6667, 1.0, 0.1094], ["Si", 0.8333, 0.3333, 0.1094], ["Si", 0.0, 0.6667, 0.1094], ["Si", 0.0, 0.1667, 0.1094], ["C", 0.1667, 0.6667, 0.1231], ["C", 0.3333, 0.0, 0.1231], ["C", 0.1667, 0.1667, 0.1231], ["C", 0.3333, 0.5, 0.1231], ["C", 0.5, 0.8333, 0.1231], ["C", 0.5, 0.3333, 0.1231], ["C", 0.6667, 0.6667, 0.1231], ["C", 0.8333, 0.0, 0.1231], ["C", 0.6667, 0.1667, 0.1231], ["C", 0.8333, 0.5, 0.1231], ["C", 0.0, 0.8333, 0.1231], ["C", 0.0, 0.3333, 0.1231], ["Si", 0.1667, 0.6667, 0.1641], ["Si", 0.3333, 0.0, 0.1641], ["Si", 0.1667, 0.1667, 0.1641], ["Si", 0.3333, 0.5, 0.1641], ["Si", 0.5, 0.8333, 0.1641], ["Si", 0.5, 0.3333, 0.1641], ["Si", 0.6667, 0.6667, 0.1641], ["Si", 0.8333, 0.0, 0.1641], ["Si", 0.6667, 0.1667, 0.1641], ["Si", 0.8333, 0.5, 0.1641], ["Si", 0.0, 0.8333, 0.1641], ["Si", 0.0, 0.3333, 0.1641], ["C", 1.0, 0.5, 0.1776], ["C", 0.1667, 0.8333, 0.1776], ["C", 0.0, 0.0, 0.1776], ["C", 0.1667, 0.3333, 0.1776], ["C", 0.3333, 0.6667, 0.1776], ["C", 0.3333, 0.1667, 0.1776], ["C", 0.5, 0.5, 0.1776], ["C", 0.6667, 0.8333, 0.1776], ["C", 0.5, 1.0, 0.1776], ["C", 0.6667, 0.3333, 0.1776], ["C", 0.8333, 0.6667, 0.1776], ["C", 0.8333, 0.1667, 0.1776], ["Si", 1.0, 0.5, 0.2188], ["Si", 0.1667, 0.8333, 0.2188], ["Si", 0.0, 0.0, 0.2188], ["Si", 0.1667, 0.3333, 0.2188], ["Si", 0.3333, 0.6667, 0.2188], ["Si", 0.3333, 0.1667, 0.2188], ["Si", 0.5, 0.5, 0.2188], ["Si", 0.6667, 0.8333, 0.2188], ["Si", 0.5, 1.0, 0.2188], ["Si", 0.6667, 0.3333, 0.2188], ["Si", 0.8333, 0.6667, 0.2188], ["Si", 0.8333, 0.1667, 0.2188], ["C", 0.1667, 0.6667, 0.2325], ["C", 0.3333, 0.0, 0.2325], ["C", 0.1667, 0.1667, 0.2325], ["C", 0.3333, 0.5, 0.2325], ["C", 0.5, 0.8333, 0.2325], ["C", 0.5, 0.3333, 0.2325], ["C", 0.6667, 0.6667, 0.2325], ["C", 0.8333, 0.0, 0.2325], ["C", 0.6667, 0.1667, 0.2325], ["C", 0.8333, 0.5, 0.2325], ["C", 0.0, 0.8333, 0.2325], ["C", 0.0, 0.3333, 0.2325], ["H", 0.1667, 0.6667, 0.2557], ["H", 0.3333, 0.0, 0.2557], ["H", 0.1667, 0.1667, 0.2557], ["H", 0.3333, 0.5, 0.2557], ["H", 0.5, 0.8333, 0.2557], ["H", 0.5, 0.3333, 0.2557], ["H", 0.6667, 0.6667, 0.2557], ["H", 0.8333, 0.0, 0.2557], ["H", 0.6667, 0.1667, 0.2557], ["H", 0.8333, 0.5, 0.2557], ["H", 0.0, 0.8333, 0.2557], ["H", 0.0, 0.3333, 0.2557], ["O", 0.7388, 0.6874, 0.7114], ["O", 0.6393, 0.4808, 0.9186], ["Ta", 0.1651, 0.0211, 0.7034], ["Ta", 0.684, 0.4907, 0.7088], ["O", 0.728, 0.859, 0.8417], ["Ta", 0.3976, 0.1736, 0.8652], ["O", 0.185, 0.3492, 0.9648], ["O", 0.3635, 0.3568, 0.917], ["O", 0.3621, 0.7681, 0.7455], ["O", 0.5348, 0.3497, 0.7341], ["O", 0.8493, 0.8375, 0.9186], ["O", 0.3152, 0.9967, 0.6868], ["O", 0.2142, 0.1904, 0.6847], ["O", 0.6973, 0.3375, 0.6298], ["Ta", 0.8332, 0.3371, 0.6587], ["O", 0.6416, 0.3406, 0.9665], ["O", 0.6714, 0.8645, 0.6313], ["O", 0.498, 0.8585, 0.681], ["O", 0.802, 0.4653, 0.6816], ["O", 0.6535, 0.3593, 0.7859], ["O", 0.3448, 0.6621, 0.8051], ["Ta", 0.8173, 0.6482, 0.922], ["O", 0.1648, 0.4963, 0.9202], ["Ta", 0.3449, 0.8557, 0.707], ["Ta", 0.6687, 0.0922, 0.9354], ["O", 0.6362, 0.2296, 0.9185], ["O", 0.9815, 0.1418, 0.8286], ["O", 0.6653, 0.8818, 0.7448], ["Ta", 0.9079, 0.9475, 0.8228], ["O", 0.5582, 0.9433, 0.9077], ["Ta", 0.4996, 0.2971, 0.9355], ["O", 0.3545, 0.1819, 0.964], ["O", 0.4866, 0.4924, 0.6297], ["O", 0.8107, 0.1844, 0.9667], ["O", 0.8618, 0.7002, 0.6312], ["Ta", 0.7854, 0.7971, 0.7488], ["Ta", 0.1293, 0.9344, 0.7647], ["O", 0.0034, 0.4903, 0.6309], ["O", 0.697, 0.8643, 0.9628], ["O", 0.2597, 0.2089, 0.8503], ["O", 0.3394, 0.1975, 0.6312], ["O", 0.5302, 0.5879, 0.8334], ["Ta", 0.8278, 0.5376, 0.7779], ["Ta", 0.6694, 0.5421, 0.8468], ["O", 0.317, 0.4848, 0.678], ["O", 0.4636, 0.0699, 0.7763], ["Ta", 0.3239, 0.4852, 0.9365], ["O", 0.5194, 0.0191, 0.7253], ["Ta", 0.5225, 0.9276, 0.76], ["O", 0.3111, 0.6572, 0.6298], ["O", 0.2697, 0.1189, 0.7444], ["O", 0.8331, 0.9068, 0.7864], ["Ta", 0.1876, 0.5292, 0.6607], ["Ta", 0.1846, 0.2591, 0.8137], ["Ta", 0.1538, 0.5204, 0.8104], ["O", 0.1884, 0.8616, 0.7316], ["Ta", 0.6275, 0.9873, 0.6546], ["O", 0.1827, 0.4104, 0.8384], ["Ta", 0.3626, 0.3505, 0.6583], ["O", 0.1983, 0.85, 0.7952], ["O", 0.829, 0.6604, 0.9631], ["O", 0.3822, 0.1437, 0.9037], ["O", 0.4395, 0.7879, 0.8622], ["O", 0.7768, 0.646, 0.877], ["O", 0.4826, 0.4935, 0.9642], ["O", 0.3456, 0.99, 0.8491], ["O", 0.8071, 0.603, 0.8185], ["O", 0.2137, 0.6802, 0.686], ["O", 0.3165, 0.6523, 0.9638], ["Si", 0.4309, 0.7864, 0.899], ["O", 0.0189, 0.8687, 0.8421], ["O", 0.5174, 0.0117, 0.9641], ["O", 0.5726, 0.9125, 0.8012], ["O", 0.9841, 0.0058, 0.9635], ["O", 0.9481, 0.7544, 0.7685], ["O", 0.0223, 0.8761, 0.678], ["O", 0.9873, 0.5155, 0.7903], ["O", 0.5262, 0.4018, 0.6807], ["O", 0.7136, 0.1574, 0.6783], ["O", 0.6831, 0.6208, 0.767], ["O", 0.1452, 0.3671, 0.7856], ["Ta", 0.4652, 0.2436, 0.7683], ["Ta", 0.5246, 0.7677, 0.8294], ["O", 0.997, 0.9526, 0.7342], ["O", 0.1141, 0.0543, 0.7961], ["O", 0.9812, 0.6346, 0.914], ["O", 0.0069, 0.5114, 0.9653], ["Ta", 0.1694, 0.8333, 0.8344], ["Si", 0.8453, 0.9501, 0.9418], ["Si", 0.0056, 0.847, 0.6436], ["O", 0.1245, 0.646, 0.8404], ["O", 0.8194, 0.4954, 0.7381], ["O", 0.2791, 0.775, 0.9076], ["O", 0.5759, 0.337, 0.854], ["Ta", 0.1398, 0.6481, 0.9369], ["O", 0.1871, 0.3556, 0.6316], ["O", 0.1449, 0.8393, 0.6301], ["O", 0.5042, 0.0072, 0.6293], ["O", 0.0017, 0.986, 0.6293], ["O", 0.0102, 0.3777, 0.6767], ["O", 0.8179, 0.1646, 0.6303], ["O", 0.3658, 0.2991, 0.795], ["O", 0.8288, 0.0646, 0.922], ["O", 0.1679, 0.8073, 0.9633], ["O", 0.4495, 0.6548, 0.911]]}, "structure_after_r2scan": {"lattice_angstrom": [[9.228, 5.328, 0.0], [-9.228, 5.328, 0.0], [0.0, 0.0, 46.036]], "sites_fractional": [["Si", 0.0015, 0.4995, 0.5952], ["Si", 0.166, 0.8341, 0.5947], ["Si", 0.0026, 0.0001, 0.5946], ["Si", 0.1704, 0.3352, 0.5958], ["Si", 0.3316, 0.6643, 0.595], ["Si", 0.3368, 0.1715, 0.5964], ["Si", 0.5008, 0.4997, 0.5954], ["Si", 0.669, 0.8362, 0.5955], ["Si", 0.4998, 0.0006, 0.5938], ["Si", 0.6717, 0.3343, 0.5954], ["Si", 0.8389, 0.6714, 0.5961], ["Si", 0.8332, 0.1654, 0.5946], ["C", 0.1667, 0.6674, 0.5818], ["C", 0.3338, 0.0022, 0.5825], ["C", 0.1688, 0.1683, 0.5823], ["C", 0.3353, 0.5005, 0.5812], ["C", 0.5, 0.8326, 0.582], ["C", 0.5042, 0.3347, 0.5821], ["C", 0.669, 0.6684, 0.5833], ["C", 0.8357, 0.0007, 0.5817], ["C", 0.6672, 0.1663, 0.581], ["C", 0.8363, 0.5032, 0.5823], ["C", 0.0014, 0.8345, 0.5803], ["C", 0.0013, 0.3326, 0.582], ["Si", 0.1661, 0.6665, 0.5406], ["Si", 0.3332, 0.0007, 0.5408], ["Si", 0.1671, 0.1671, 0.5409], ["Si", 0.3335, 0.4998, 0.5406], ["Si", 0.4999, 0.8327, 0.5407], ["Si", 0.5007, 0.3333, 0.5409], ["Si", 0.6671, 0.6669, 0.5412], ["Si", 0.8338, 0.0001, 0.5406], ["Si", 0.6667, 0.1667, 0.5403], ["Si", 0.834, 0.501, 0.5409], ["Si", 1.0, 0.8332, 0.5401], ["Si", 0.0003, 0.333, 0.5408], ["C", 0.1667, 0.5, 0.527], ["C", 0.3333, 0.8333, 0.527], ["C", 0.1667, 1.0, 0.527], ["C", 0.3333, 0.3333, 0.527], ["C", 0.5, 0.6667, 0.527], ["C", 0.5, 0.1667, 0.527], ["C", 0.6667, 0.5, 0.527], ["C", 0.8333, 0.8333, 0.527], ["C", 0.6667, 1.0, 0.527], ["C", 0.8333, 0.3333, 0.527], ["C", 0.0, 0.6667, 0.527], ["C", 0.0, 0.1667, 0.527], ["Si", 0.1667, 0.5, 0.4859], ["Si", 0.3333, 0.8333, 0.4859], ["Si", 0.1667, 1.0, 0.4859], ["Si", 0.3333, 0.3333, 0.4859], ["Si", 0.5, 0.6667, 0.4859], ["Si", 0.5, 0.1667, 0.4859], ["Si", 0.6667, 0.5, 0.4859], ["Si", 0.8333, 0.8333, 0.4859], ["Si", 0.6667, 1.0, 0.4859], ["Si", 0.8333, 0.3333, 0.4859], ["Si", 0.0, 0.6667, 0.4859], ["Si", 0.0, 0.1667, 0.4859], ["C", 0.1667, 0.6667, 0.4722], ["C", 0.3333, 0.0, 0.4722], ["C", 0.1667, 0.1667, 0.4722], ["C", 0.3333, 0.5, 0.4722], ["C", 0.5, 0.8333, 0.4722], ["C", 0.5, 0.3333, 0.4722], ["C", 0.6667, 0.6667, 0.4722], ["C", 0.8333, 0.0, 0.4722], ["C", 0.6667, 0.1667, 0.4722], ["C", 0.8333, 0.5, 0.4722], ["C", 0.0, 0.8333, 0.4722], ["C", 0.0, 0.3333, 0.4722], ["Si", 0.1667, 0.6667, 0.4312], ["Si", 0.3333, 0.0, 0.4312], ["Si", 0.1667, 0.1667, 0.4312], ["Si", 0.3333, 0.5, 0.4312], ["Si", 0.5, 0.8333, 0.4312], ["Si", 0.5, 0.3333, 0.4312], ["Si", 0.6667, 0.6667, 0.4312], ["Si", 0.8333, 0.0, 0.4312], ["Si", 0.6667, 0.1667, 0.4312], ["Si", 0.8333, 0.5, 0.4312], ["Si", 0.0, 0.8333, 0.4312], ["Si", 0.0, 0.3333, 0.4312], ["C", 1.0, 0.5, 0.4176], ["C", 0.1667, 0.8333, 0.4176], ["C", 0.0, 0.0, 0.4176], ["C", 0.1667, 0.3333, 0.4176], ["C", 0.3333, 0.6667, 0.4176], ["C", 0.3333, 0.1667, 0.4176], ["C", 0.5, 0.5, 0.4176], ["C", 0.6667, 0.8333, 0.4176], ["C", 0.5, 1.0, 0.4176], ["C", 0.6667, 0.3333, 0.4176], ["C", 0.8333, 0.6667, 0.4176], ["C", 0.8333, 0.1667, 0.4176], ["Si", 1.0, 0.5, 0.3765], ["Si", 0.1667, 0.8333, 0.3765], ["Si", 0.0, 0.0, 0.3765], ["Si", 0.1667, 0.3333, 0.3765], ["Si", 0.3333, 0.6667, 0.3765], ["Si", 0.3333, 0.1667, 0.3765], ["Si", 0.5, 0.5, 0.3765], ["Si", 0.6667, 0.8333, 0.3765], ["Si", 0.5, 1.0, 0.3765], ["Si", 0.6667, 0.3333, 0.3765], ["Si", 0.8333, 0.6667, 0.3765], ["Si", 0.8333, 0.1667, 0.3765], ["C", 0.1667, 0.6667, 0.3628], ["C", 0.3333, 0.0, 0.3628], ["C", 0.1667, 0.1667, 0.3628], ["C", 0.3333, 0.5, 0.3628], ["C", 0.5, 0.8333, 0.3628], ["C", 0.5, 0.3333, 0.3628], ["C", 0.6667, 0.6667, 0.3628], ["C", 0.8333, 0.0, 0.3628], ["C", 0.6667, 0.1667, 0.3628], ["C", 0.8333, 0.5, 0.3628], ["C", 0.0, 0.8333, 0.3628], ["C", 0.0, 0.3333, 0.3628], ["H", 0.1667, 0.6667, 0.3396], ["H", 0.3333, 0.0, 0.3396], ["H", 0.1667, 0.1667, 0.3396], ["H", 0.3333, 0.5, 0.3396], ["H", 0.5, 0.8333, 0.3396], ["H", 0.5, 0.3333, 0.3396], ["H", 0.6667, 0.6667, 0.3396], ["H", 0.8333, 0.0, 0.3396], ["H", 0.6667, 0.1667, 0.3396], ["H", 0.8333, 0.5, 0.3396], ["H", 0.0, 0.8333, 0.3396], ["H", 0.0, 0.3333, 0.3396], ["Si", 0.9982, 0.4981, 0.0008], ["Si", 0.1664, 0.8278, 0.9985], ["Si", 0.9964, 0.9995, 0.9992], ["Si", 0.1662, 0.3324, 0.0004], ["Si", 0.3286, 0.6624, 0.9999], ["Si", 0.3336, 0.1666, 0.0001], ["Si", 0.4949, 0.4982, 0.0003], ["Si", 0.6698, 0.8365, 0.9991], ["Si", 0.5005, 0.9998, 0.9999], ["Si", 0.6599, 0.332, 0.0013], ["Si", 0.831, 0.6625, 0.9995], ["Si", 0.8288, 0.1698, 0.0011], ["C", 0.1653, 0.6648, 0.0143], ["C", 0.3316, 0.9973, 0.0124], ["C", 0.1644, 0.1636, 0.0128], ["C", 0.3313, 0.4997, 0.0144], ["C", 0.4993, 0.831, 0.0121], ["C", 0.4958, 0.3336, 0.0148], ["C", 0.6658, 0.6668, 0.0123], ["C", 0.8325, 0.002, 0.0137], ["C", 0.6622, 0.1664, 0.0148], ["C", 0.8307, 0.4978, 0.0136], ["C", 0.9992, 0.832, 0.0118], ["C", 0.999, 0.3323, 0.0137], ["Si", 0.1666, 0.6664, 0.0547], ["Si", 0.3329, 0.9993, 0.0541], ["Si", 0.1661, 0.1659, 0.0543], ["Si", 0.3329, 0.5, 0.0549], ["Si", 0.5, 0.8327, 0.0541], ["Si", 0.4989, 0.3333, 0.055], ["Si", 0.6665, 0.6668, 0.0541], ["Si", 0.8332, 0.0004, 0.0546], ["Si", 0.6655, 0.1665, 0.0551], ["Si", 0.8329, 0.4996, 0.0547], ["Si", 0.0001, 0.833, 0.0539], ["Si", 0.0, 0.3332, 0.0547], ["C", 0.1667, 0.5, 0.0682], ["C", 0.3333, 0.8333, 0.0682], ["C", 0.1667, 1.0, 0.0682], ["C", 0.3333, 0.3333, 0.0682], ["C", 0.5, 0.6667, 0.0682], ["C", 0.5, 0.1667, 0.0682], ["C", 0.6667, 0.5, 0.0682], ["C", 0.8333, 0.8333, 0.0682], ["C", 0.6667, 1.0, 0.0682], ["C", 0.8333, 0.3333, 0.0682], ["C", 0.0, 0.6667, 0.0682], ["C", 0.0, 0.1667, 0.0682], ["Si", 0.1667, 0.5, 0.1094], ["Si", 0.3333, 0.8333, 0.1094], ["Si", 0.1667, 1.0, 0.1094], ["Si", 0.3333, 0.3333, 0.1094], ["Si", 0.5, 0.6667, 0.1094], ["Si", 0.5, 0.1667, 0.1094], ["Si", 0.6667, 0.5, 0.1094], ["Si", 0.8333, 0.8333, 0.1094], ["Si", 0.6667, 1.0, 0.1094], ["Si", 0.8333, 0.3333, 0.1094], ["Si", 0.0, 0.6667, 0.1094], ["Si", 0.0, 0.1667, 0.1094], ["C", 0.1667, 0.6667, 0.1231], ["C", 0.3333, 0.0, 0.1231], ["C", 0.1667, 0.1667, 0.1231], ["C", 0.3333, 0.5, 0.1231], ["C", 0.5, 0.8333, 0.1231], ["C", 0.5, 0.3333, 0.1231], ["C", 0.6667, 0.6667, 0.1231], ["C", 0.8333, 0.0, 0.1231], ["C", 0.6667, 0.1667, 0.1231], ["C", 0.8333, 0.5, 0.1231], ["C", 0.0, 0.8333, 0.1231], ["C", 0.0, 0.3333, 0.1231], ["Si", 0.1667, 0.6667, 0.1641], ["Si", 0.3333, 0.0, 0.1641], ["Si", 0.1667, 0.1667, 0.1641], ["Si", 0.3333, 0.5, 0.1641], ["Si", 0.5, 0.8333, 0.1641], ["Si", 0.5, 0.3333, 0.1641], ["Si", 0.6667, 0.6667, 0.1641], ["Si", 0.8333, 0.0, 0.1641], ["Si", 0.6667, 0.1667, 0.1641], ["Si", 0.8333, 0.5, 0.1641], ["Si", 0.0, 0.8333, 0.1641], ["Si", 0.0, 0.3333, 0.1641], ["C", 1.0, 0.5, 0.1776], ["C", 0.1667, 0.8333, 0.1776], ["C", 0.0, 0.0, 0.1776], ["C", 0.1667, 0.3333, 0.1776], ["C", 0.3333, 0.6667, 0.1776], ["C", 0.3333, 0.1667, 0.1776], ["C", 0.5, 0.5, 0.1776], ["C", 0.6667, 0.8333, 0.1776], ["C", 0.5, 1.0, 0.1776], ["C", 0.6667, 0.3333, 0.1776], ["C", 0.8333, 0.6667, 0.1776], ["C", 0.8333, 0.1667, 0.1776], ["Si", 1.0, 0.5, 0.2188], ["Si", 0.1667, 0.8333, 0.2188], ["Si", 0.0, 0.0, 0.2188], ["Si", 0.1667, 0.3333, 0.2188], ["Si", 0.3333, 0.6667, 0.2188], ["Si", 0.3333, 0.1667, 0.2188], ["Si", 0.5, 0.5, 0.2188], ["Si", 0.6667, 0.8333, 0.2188], ["Si", 0.5, 1.0, 0.2188], ["Si", 0.6667, 0.3333, 0.2188], ["Si", 0.8333, 0.6667, 0.2188], ["Si", 0.8333, 0.1667, 0.2188], ["C", 0.1667, 0.6667, 0.2325], ["C", 0.3333, 0.0, 0.2325], ["C", 0.1667, 0.1667, 0.2325], ["C", 0.3333, 0.5, 0.2325], ["C", 0.5, 0.8333, 0.2325], ["C", 0.5, 0.3333, 0.2325], ["C", 0.6667, 0.6667, 0.2325], ["C", 0.8333, 0.0, 0.2325], ["C", 0.6667, 0.1667, 0.2325], ["C", 0.8333, 0.5, 0.2325], ["C", 0.0, 0.8333, 0.2325], ["C", 0.0, 0.3333, 0.2325], ["H", 0.1667, 0.6667, 0.2557], ["H", 0.3333, 0.0, 0.2557], ["H", 0.1667, 0.1667, 0.2557], ["H", 0.3333, 0.5, 0.2557], ["H", 0.5, 0.8333, 0.2557], ["H", 0.5, 0.3333, 0.2557], ["H", 0.6667, 0.6667, 0.2557], ["H", 0.8333, 0.0, 0.2557], ["H", 0.6667, 0.1667, 0.2557], ["H", 0.8333, 0.5, 0.2557], ["H", 0.0, 0.8333, 0.2557], ["H", 0.0, 0.3333, 0.2557], ["O", 0.7699, 0.662, 0.71], ["O", 0.6327, 0.47, 0.9198], ["Ta", 0.1819, 0.0106, 0.7048], ["Ta", 0.6853, 0.456, 0.7149], ["O", 0.7206, 0.8016, 0.8423], ["Ta", 0.392, 0.1292, 0.8673], ["O", 0.1821, 0.3406, 0.9654], ["O", 0.3577, 0.3411, 0.9176], ["O", 0.3908, 0.7075, 0.7394], ["O", 0.5245, 0.2947, 0.7346], ["O", 0.839, 0.8212, 0.9185], ["O", 0.3304, 0.9768, 0.6928], ["O", 0.2304, 0.178, 0.6862], ["O", 0.697, 0.3339, 0.6304], ["Ta", 0.8331, 0.3296, 0.6587], ["O", 0.6383, 0.3317, 0.9664], ["O", 0.6723, 0.8578, 0.6313], ["O", 0.5154, 0.8555, 0.6833], ["O", 0.8009, 0.4436, 0.6847], ["O", 0.6433, 0.293, 0.7864], ["O", 0.3346, 0.6032, 0.8082], ["Ta", 0.8135, 0.6349, 0.9228], ["O", 0.1618, 0.4853, 0.921], ["Ta", 0.3508, 0.8174, 0.7077], ["Ta", 0.6658, 0.0808, 0.9356], ["O", 0.6305, 0.2166, 0.9183], ["O", 0.9651, 0.072, 0.8291], ["O", 0.6996, 0.838, 0.7421], ["Ta", 0.9029, 0.8784, 0.8239], ["O", 0.5512, 0.9309, 0.9073], ["Ta", 0.4945, 0.283, 0.9358], ["O", 0.3509, 0.1752, 0.9646], ["O", 0.4913, 0.4876, 0.6308], ["O", 0.8077, 0.1767, 0.9663], ["O", 0.8658, 0.6973, 0.6318], ["Ta", 0.8242, 0.7537, 0.7473], ["Ta", 0.1633, 0.8875, 0.7689], ["O", 0.0031, 0.4836, 0.6312], ["O", 0.6932, 0.8578, 0.9629], ["O", 0.2533, 0.1594, 0.8509], ["O", 0.3449, 0.192, 0.6318], ["O", 0.5136, 0.5354, 0.8364], ["Ta", 0.8248, 0.474, 0.7784], ["Ta", 0.6602, 0.4959, 0.8479], ["O", 0.3182, 0.4685, 0.6785], ["O", 0.3736, 0.0041, 0.7813], ["Ta", 0.3202, 0.4715, 0.9371], ["O", 0.5325, 0.9896, 0.7359], ["Ta", 0.5488, 0.8564, 0.7573], ["O", 0.3126, 0.6487, 0.6302], ["O", 0.2624, 0.0817, 0.7448], ["O", 0.8198, 0.8208, 0.7881], ["Ta", 0.187, 0.5056, 0.6589], ["Ta", 0.1678, 0.1973, 0.8153], ["Ta", 0.1435, 0.4628, 0.8149], ["O", 0.2111, 0.8089, 0.7373], ["Ta", 0.6323, 0.983, 0.6541], ["O", 0.1637, 0.3437, 0.8417], ["Ta", 0.3793, 0.345, 0.6597], ["O", 0.1799, 0.7748, 0.8034], ["O", 0.8261, 0.6522, 0.9635], ["O", 0.3699, 0.1186, 0.9058], ["O", 0.4423, 0.7592, 0.8622], ["O", 0.7734, 0.6084, 0.8766], ["O", 0.4788, 0.491, 0.9648], ["O", 0.3392, 0.9426, 0.8533], ["O", 0.7837, 0.547, 0.8169], ["O", 0.2187, 0.6637, 0.6854], ["O", 0.3117, 0.6452, 0.9638], ["Si", 0.4284, 0.7713, 0.899], ["O", 0.0134, 0.8079, 0.8459], ["O", 0.5157, 0.0046, 0.9642], ["O", 0.5657, 0.8543, 0.7993], ["O", 0.9793, 0.9953, 0.9634], ["O", 0.9611, 0.6968, 0.7692], ["O", 0.0359, 0.87, 0.6787], ["O", 0.9732, 0.4494, 0.7949], ["O", 0.5333, 0.3914, 0.684], ["O", 0.7121, 0.1505, 0.6786], ["O", 0.6946, 0.5513, 0.7587], ["O", 0.1298, 0.3105, 0.7887], ["Ta", 0.4506, 0.2002, 0.7703], ["Ta", 0.5188, 0.7183, 0.8305], ["O", 0.0165, 0.905, 0.7367], ["O", 0.1061, 0.9943, 0.7984], ["O", 0.9815, 0.6281, 0.9149], ["O", 0.0044, 0.5063, 0.9655], ["Ta", 0.1651, 0.7695, 0.8425], ["Si", 0.8403, 0.9371, 0.9418], ["Si", 0.0105, 0.8435, 0.6442], ["O", 0.1158, 0.5774, 0.8467], ["O", 0.819, 0.4212, 0.7395], ["O", 0.2718, 0.7568, 0.9045], ["O", 0.5703, 0.2935, 0.8561], ["Ta", 0.1408, 0.6397, 0.9378], ["O", 0.1849, 0.348, 0.6315], ["O", 0.1492, 0.837, 0.6303], ["O", 0.5031, 0.9996, 0.6302], ["O", 0.004, 0.9819, 0.6302], ["O", 0.0105, 0.3633, 0.6764], ["O", 0.8163, 0.1567, 0.6305], ["O", 0.3565, 0.2635, 0.7959], ["O", 0.8245, 0.0521, 0.9219], ["O", 0.17, 0.8024, 0.9632], ["O", 0.4491, 0.644, 0.9125]]}, "definitions": "The barrier for holes is the channel's valence edge less the insulator's, and that for electrons is the insulator's conduction edge less the channel's. By our own rule, the glass's valence edge passes over one filled level for every 20 anions, which in oxides usually puts it 0.2 to 0.7 eV under the highest, and with nitrogen can put it further. Its conduction edge passes over up to as many empty levels that are spread over fewer than ten atoms.", "run_times": ["r²SCAN and HSE06 on the channel's crystal (8 atoms): 8 s on 16 vCPUs (Intel Xeon).", "melt, quench and vibrations of the glass with PET-MAD, 6 runs (100 atoms): 1,555 to 1,980 s each on 4 vCPUs (AMD EPYC).", "r²SCAN relaxation of the glass in the DFT code, 6 runs (100 atoms): 198 to 371 s each on 16 vCPUs (AMD EPYC, Intel Xeon).", "levels of the glass in the DFT code, once with HSE06 and twice with dielectric-dependent PBE0, 6 runs (100 atoms): 230 to 503 s each on 16 vCPUs (AMD EPYC, Intel Xeon).", "melt and quench of the insulator on the channel with PET-MAD, 10 runs (273 atoms): 655 to 1,589 s each on 16 vCPUs (AMD EPYC, Intel Xeon).", "r²SCAN relaxation of the stack in the DFT code, 10 runs (369 atoms): 170 to 363 s each on 16 vCPUs (AMD EPYC, Intel Xeon)."]}